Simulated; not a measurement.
{"formula": "CsIn5S8", "space_group": "C2/m", "property": "band gap under pressure", "method": {"name": "r²SCAN, from cells of slightly less and more volume with the shape and atoms relaxed, at 0 K", "program": "dft", "known_error": "In our tests of r²SCAN on nine mostly stiff crystals without moments, the gap's dE/d ln V was on average 1.0 eV from the measured one and its dE/dP 7 meV per GPa, though a soft crystal's error per GPa can be many times that."}, "notes": ["The remaining notes are on the crystal's structure and ground state.", "The gap in r²SCAN is typically 20 to 30% too narrow, by our tests."], "caution": "Some of these results are doubtful; see the notes after them.", "values": {"gap_slope_with_pressure_meV_per_GPa": 63.1, "gap_slope_with_log_volume_eV": -2.78, "least_direct_gap_slope_with_log_volume_eV": -3.65, "hydrostatic_bulk_modulus_GPa": 44.1}, "structure": {"cell": {"a": 19.189, "b": 3.889, "c": 9.392, "beta": 102.54}, "sites": [["Cs", "2a", 0, 0, 0], ["In", "2d", 0, 0.5, 0.5], ["In", "4i", 0.151, 0, 0.4343], ["In", "4i", 0.2097, 0, 0.84], ["S", "4i", 0.0819, 0, 0.6376], ["S", "4i", 0.2642, 0, 0.3472], ["S", "4i", 0.3331, 0, 0.0174], ["S", "4i", 0.4215, 0, 0.6942]], "relaxed_in": "r²SCAN", "starting_structure": "a calculated one from the Materials Project"}, "ground_state": {"method": "r²SCAN", "program": "dft", "energy_above_hull_meV_per_atom": 1, "band_gap_eV": 1.91, "magnetic_order": "none"}, "notes_on_the_results": {"notes": ["With 2% less and more volume (steps of 0.02 in ln V), and the shape and atoms relaxed, the pressure changes by +0.93 and −0.83 GPa, which is a bulk modulus of 44.1 GPa. Each 1% of volume changes a by 0.24%, b by 0.28% and c by 0.49%, and the angles too.", "The r²SCAN gap changes by +57 meV when squeezed and by −54 meV when stretched, so dE/d ln V is −2.78 eV and dE/dP is 63.1 meV per GPa.", "The least direct gap changes by +76 meV when squeezed and by −70 meV when stretched, so its dE/d ln V is −3.65 eV and its dE/dP is 82.8 meV per GPa.", "Its elastic constants didn't settle whether the structure is mechanically stable, and these results are for it with its symmetry kept."]}, "run_times": {"this_property": ["r²SCAN relaxation in a fixed cell, 9 runs (14 atoms, 120 k-points): from 9 s (1 step) to 37 s (7 steps) on 16 vCPUs (AMD EPYC), summing to 3.2 min.", "r²SCAN single point with band energies (14 atoms, 36 k-points, bands at 41 k-points): 9 s on 16 vCPUs (AMD EPYC).", "r²SCAN single point with band energies, 2 runs (14 atoms, 24 k-points): 15 s (bands at 38 k-points) and 15 s (bands at 37 k-points) on 4 vCPUs (AMD EPYC).", "Together these used 56 vCPU-minutes."]}}